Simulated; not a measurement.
{"formula": "Sr3Ca5Mn7FeO24", "space_group": "Cm", "property": "magnetic ground state among collinear orders", "method": {"name": "r²SCAN+U (U = 1.7 eV on Mn and 2.5 eV on Fe)", "program": "dft", "known_error": "On oxides and halides with a U in our tests, it told rightly whether a magnet has a net moment or is an antiferromagnet in 158 of 184, missed measured ordered moments by 0.3 μB on average, and gave an order to 10 of 11 that really have none. Its competing phases and elements may have used any of our builds. Put on one zero, their energies agreed within 0.13 meV per atom in nine of ten, but about one magnetic run in fifty ended in another state."}, "notes": ["The moments are spins alone, and a site's is that within a sphere whose radius is about 0.4 of its atom's shortest bond.", "A label such as Mn1 counts that element's sites, in the structure's order.", "The polarisation is averaged over about 0.1 eV."], "caution": "Some of these results are doubtful; see the notes after them.", "structure": {"cell": {"a": 10.72, "b": 10.619, "c": 7.486, "beta": 90}, "sites": [["Sr", "2a", 0, 0, 0], ["Sr", "4b", 0.2482, 0.2501, -0.0001], ["Ca", "2a", -0.002, 0, 0.499], ["Ca", "2a", 0.505, 0, 0.0001], ["Ca", "2a", 0.4976, 0, 0.5002], ["Ca", "4b", 0.2513, 0.2481, 0.4995], ["Mn", "2a", 0.2505, 0, 0.2532], ["Mn", "2a", 0.2504, 0, 0.7463], ["Mn", "2a", 0.7481, 0, 0.2534], ["Mn", "4b", 0.0001, 0.2511, 0.2532], ["Mn", "4b", -0.0001, 0.2508, 0.7465], ["Fe", "2a", 0.748, 0, 0.7464], ["O", "2a", 0.2164, 0, 0.4998], ["O", "2a", 0.283, 0, -0.0001], ["O", "2a", 0.7715, 0, 0.0011], ["O", "2a", 0.7162, 0, 0.4984], ["O", "4b", 0.0326, 0.2497, 0.4994], ["O", "4b", -0.024, 0.2531, 0.0002], ["O", "4b", 0.1199, 0.3776, 0.7765], ["O", "4b", 0.1206, 0.3779, 0.2223], ["O", "4b", 0.125, 0.1252, 0.2259], ["O", "4b", 0.1251, 0.1252, 0.7736], ["O", "4b", 0.3735, 0.3746, 0.2856], ["O", "4b", 0.3742, 0.1253, 0.2896], ["O", "4b", 0.3739, 0.1253, 0.7105], ["O", "4b", 0.3739, 0.3739, 0.7145]], "relaxed_in": "r²SCAN+U (U = 1.7 eV on Mn and 2.5 eV on Fe)", "starting_structure": "a calculated one from the Materials Project"}, "values": {"magnetic_order": "ferrimagnetic", "kind_of_order_is_decided_in_this_method": true, "net_moment_μB_per_formula_unit": 7.0, "magnetisation_T": 0.19, "site_moments_μB": {"Mn1": 2.52, "Mn2": -2.51, "Mn3": 2.6, "Mn4": -2.5, "Mn5": 2.62, "Fe": 3.42}, "spin_polarisation_at_fermi_level_percent": 92, "whole_band_gap_of_the_insulating_spin_eV": 1.14, "list_of_orders": [{"order": "the ground state's order (spins opposed in none of the Fe–Mn3 pairs at 3.69 Å, all of the Mn1–Mn2 pairs at 3.69 Å, all of the Mn4–Mn5 pairs at 3.70 Å, all of the Mn3–Mn4 pairs at 3.76 Å and all of the Mn1–Mn4 pairs at 3.77 Å)", "energy_meV_per_magnetic_atom": -27}, {"order": "spins opposed in none of the Fe–Mn3 pairs at 3.69 Å, none of the Mn1–Mn2 pairs at 3.69 Å, all of the Mn4–Mn5 pairs at 3.70 Å, all of the Mn3–Mn4 pairs at 3.76 Å and none of the Mn1–Mn4 pairs at 3.77 Å", "energy_meV_per_magnetic_atom": -23}, {"order": "spins opposed in none of the Fe–Mn3 pairs at 3.69 Å, none of the Mn1–Mn2 pairs at 3.69 Å, half of the Mn4–Mn5 pairs at 3.70 Å, half of the Mn3–Mn4 pairs at 3.76 Å and half of the Mn1–Mn4 pairs at 3.77 Å", "energy_meV_per_magnetic_atom": -21}, {"order": "parallel spins", "energy_meV_per_magnetic_atom": 0}, {"order": "spins opposed in all of the Fe–Mn3 pairs at 3.69 Å, all of the Mn1–Mn2 pairs at 3.69 Å, all of the Mn4–Mn5 pairs at 3.70 Å, all of the Mn3–Mn4 pairs at 3.76 Å and all of the Mn1–Mn4 pairs at 3.77 Å", "energy_meV_per_magnetic_atom": 9.3}, {"order": "Fe opposed to Mn (spins opposed in all of the Fe–Mn3 pairs at 3.69 Å, none of the Mn1–Mn2 pairs at 3.69 Å, none of the Mn4–Mn5 pairs at 3.70 Å, none of the Mn3–Mn4 pairs at 3.76 Å and none of the Mn1–Mn4 pairs at 3.77 Å)", "energy_meV_per_magnetic_atom": 32}]}, "ground_state": {"method": "r²SCAN+U", "program": "dft", "energy_above_hull_meV_per_atom": 40}, "notes_on_the_results": {"notes": ["By their coarse meshes of k-points, the list's energies can be several meV off.", "Spins are opposed in all of the Mn1–Mn2 pairs at 3.69 Å and in all of the Mn4–Mn5 pairs at 3.69 Å. The pairs that O bridges at over 140° are Fe–O–Mn at 3.69 to 3.80 Å (159 to 166°), all parallel; and Mn–O–Mn at 3.69 to 3.80 Å (158 to 168°), all opposed.", "This is the lowest state found from 59 collinear starts. The list's distances and energies, per Mn or Fe atom, are from rougher runs with fewer k-points, on the structure relaxed from parallel spins. With the two compared states relaxed and with the full k-points, this state lies 31 meV per Mn or Fe atom below parallel spins. The list leaves out further states, from −20 up.", "The electrons with a U may settle in several states, and this is the lowest that a search found in this cell.", "It is a half-metal, with its gap in the minority spin. The polarisation's average reaches an edge of that gap, so the polarisation isn't a half-metal's 100% in the other spin, and the crystal may only be near one.", "The crystal comes out as a metal with its U, which suits insulators: a U favours moments, and an order of charges or orbitals that would open a gap can be missed."]}}